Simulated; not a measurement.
{"formula": "SnV4O12", "space_group": "C2", "property": "spin–orbit splittings at the band edges", "method": {"name": "r²SCAN with spin–orbit coupling", "program": "dft", "known_error": "In our tests on 11 semiconductors with no atom heavier than tellurium, r²SCAN's split-off energies were typically 5% under the measured ones (in Carrier and Wei, arXiv:cond-mat/0403409), while its gaps are usually too narrow, and its spin splittings have had only one test against measurement (Sakano et al., arXiv:1205.3005)."}, "notes": ["The bands, and so the gap, were made self-consistent with spin–orbit coupling, with no atom moved.", "Coordinates of k are in the reciprocal axes of the conventional cell.", "The remaining notes are on the crystal's structure and ground state.", "In our tests on thirteen oxides of pentavalent V, the gap in r²SCAN was from 13% narrower than the measured one to 30% wider, and more often wider."], "values": {"r²SCAN_gap_without_the_coupling_eV": 3.05, "r²SCAN_gap_with_the_coupling_eV": 3.05, "valence_top_at": "Γ", "conduction_bottom_at": "near k = (0.83, 0, −0.17)", "valence_spin_splitting_meV": 0, "valence_spin_splitting_coefficient_α_eV_Å": "under 0.05", "conduction_spin_splitting_meV": 17}, "structure": {"cell": {"a": 10.219, "b": 8.897, "c": 5.867, "beta": 110}, "sites": [["Sn", "2a", 0, -0.0071, 0], ["V", "4c", 0.1966, 0.3287, 0.9781], ["V", "4c", 0.209, 0.5084, 0.4951], ["O", "4c", 0.1163, -0.0001, 0.3557], ["O", "4c", 0.1297, 0.8295, 0.9466], ["O", "4c", 0.1349, 0.4262, 0.7041], ["O", "4c", 0.1332, 0.1519, 0.9425], ["O", "4c", 0.1496, 0.4215, 0.198], ["O", "4c", 0.1667, 0.6805, 0.4633]], "relaxed_in": "r²SCAN", "starting_structure": "a calculated one from the Materials Project"}, "ground_state": {"method": "r²SCAN", "program": "dft", "energy_above_hull_meV_per_atom": 37, "magnetic_order": "none"}, "notes_on_the_results": {"notes": ["Without the coupling, neither edge is a threefold level that lies clear of the other bands, so no split-off energy is given.", "Spins at the valence edge: the band's two branches lie within 1 meV of each other. Near Γ they have no splitting that is linear in k, or one with a coefficient under 0.05 eV Å.", "Spins at the conduction edge: the band's two branches lie 17 meV apart, with their spins along [2 0 1]. The edge is a valley away from the k-points at which time reversal makes them meet, so it has no linear coefficient. Of such points the band comes nearest to the edge at the zone-boundary point k = (1, 0, 0), 19 meV higher, near which its branches part by 2αk, with α of 0.05 eV Å roughly along [1 0 2] and next to nothing across it."]}, "run_times": {"this_property": ["r²SCAN+SOC single point with band energies (17 atoms, 36 k-points, with a search for the band edges over many further k-points): 46 s on 16 vCPUs (AMD EPYC)."]}}